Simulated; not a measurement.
{"formula": "ScInMo2O8", "space_group": "P-3m1", "property": "dielectric response", "method": {"name": "r²SCAN+U (U = 2.7 eV on Mo) perturbation theory, at 0 K", "program": "dft", "known_error": "In our tests against measurements, in r²SCAN without a U, electronic permittivities under 5, in transition metals' compounds, were typically 10% off (4 crystals)."}, "notes": ["The indices and the reflectance, at normal incidence, hold well below the gap and above the vibrations, and the polarisability is by Clausius and Mossotti's relation. A single permittivity is a mean over directions, and the single index and the reflectance follow from the mean electronic permittivity. The principal indices are listed lowest first, and the birefringence is their spread.", "Tensors have x along a and y in the plane of a and b, and a Born tensor is that of the atom at its site's listed position, with a row for each direction of the field. An element's sites are numbered in the structure's order.", "The listed frequencies are harmonic, at Γ and transverse, with each degenerate set given once. Stability away from Γ wasn't calculated.", "The remaining notes are on the crystal's structure and ground state.", "In our tests on oxides, the gap in r²SCAN with a U missed measured ones by 0.5 eV on average, and was about as often too wide as too narrow."], "structure": {"cell": {"a": 5.82, "c": 7.285}, "sites": [["Sc", "1a", 0, 0, 0], ["In", "1b", 0, 0, 0.5], ["Mo", "2d", "1/3", "2/3", 0.2497], ["O", "2d", "1/3", "2/3", 0.4859], ["O", "6i", 0.1655, 0.8345, 0.1725]], "relaxed_in": "r²SCAN+U (U = 2.7 eV on Mo)", "starting_structure": "a calculated one from the Open Quantum Materials Database"}, "values": {"static_permittivity": null, "electronic_permittivity": 3.63, "ionic_permittivity": null, "refractive_index": 1.91, "principal_refractive_indices": [1.832, 1.942, 1.942], "birefringence": 0.11, "reflectance_below_the_gap": 0.097, "electronic_polarisability_Å3_per_formula_unit": 23.8, "static_permittivity_tensor": null, "electronic_permittivity_tensor": [[3.77, 0, 0], [0, 3.77, 0], [0, 0, 3.35]], "born_charges_e": [{"site": "Sc", "mean": 5.43, "tensor": [[5.47, 0, 0], [0, 5.47, 0], [0, 0, 5.33]]}, {"site": "In", "mean": 1.94, "tensor": [[1.79, 0, 0], [0, 1.79, 0], [0, 0, 2.22]]}, {"site": "Mo", "mean": 4.15, "tensor": [[4.57, 0, 0], [0, 4.57, 0], [0, 0, 3.3]]}, {"site": "O1", "mean": -1.23, "tensor": [[-0.73, 0, 0], [0, -0.73, 0], [0, 0, -2.23]]}, {"site": "O2", "mean": -2.2, "tensor": [[-3.38, 1.54, -1.13], [1.54, -1.61, 0.65], [-0.87, 0.5, -1.62]]}], "infrared_active_frequencies_cm-1": [26, 27, 118, 251, 272, 291, 346, 347, 784, 872, 968], "permittivity_that_each_adds": null, "other_optical_frequencies_cm-1": [48, 51, 112, 147, 151, 324, 342, 343, 787, 940, 980], "highest_polar_longitudinal_frequency_cm-1": 969}, "ground_state": {"method": "r²SCAN+U", "program": "dft", "energy_above_hull_meV_per_atom": 150, "magnetic_order": "none"}, "notes_on_the_results": {"notes": ["The static permittivity is too unsure to count as a result. It rests on a polar vibration so soft, at 27 cm⁻¹, that a small error in the forces would change it by more than a fifth. As calculated, the static permittivity would be 19.3 in the plane of a and b and 56.6 along c, with a mean of 31.7. The lowest vibration that adds 0.1 or more is at 26 cm⁻¹ (kinetic energy 74% In and 12% O). The polar vibrations' mean frequency, weighted by what each adds and taken over inverse squares, is only roughly 30 cm⁻¹.", "The lowest optical vibration's kinetic energy is 74% In and 12% O, and the highest one's 100% O.", "The structure's symmetry forbids piezoelectricity."]}, "run_times": {"this_property": ["r²SCAN+U DFPT Γ-point phonons, permittivity and Born charges with their ground state (12 atoms, 4×4×4 k-mesh, further k-points of its own for the field's response): 30 s on 16 vCPUs (AMD EPYC)."]}}